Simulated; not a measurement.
{"formula": "CsBe2PuF8", "space_group": "C2", "property": "magnetic ordering temperature, exchange couplings and magnons", "method": {"name": "r²SCAN+U (U = 1 eV on Pu) fit to collinear orders' energies, with a classical Monte Carlo", "program": "The DFT code and UppASD 6.0.2", "known_error": "Our tests had too few crystals with such spins to give its error."}, "notes": ["These values belong to the calculated collinear order, which may well not be the real one, and another order would have others.", "The couplings are from the energies of collinear orders, with the relaxed crystal held. 8 runs were made, in cells of up to 24 atoms. The k-meshes have 24 to 32 points.", "The Curie–Weiss temperature is much rougher than an ordering temperature, and can have the wrong sign where couplings compete.", "With the same couplings, quantum spins S would have mean-field and Curie–Weiss temperatures (S + 1)/S times as large as these classical ones.", "With a U the couplings and magnons may still be too strong. Classical spins order too low, which can hide that in the temperature.", "The remaining notes are on the crystal's structure and ground state.", "An order of f orbitals can distort a crystal far more here than it really does.", "With spin–orbit coupling a gap in r²SCAN+U is usually too narrow, so it needn't be nearer the real one than the gap without.", "r²SCAN+U can choose the wrong magnetic order, or give one to a crystal that really has none."], "caution": "Some of these results are doubtful; see the notes after them.", "values": {"curie_temperature_K": null}, "structure": {"cell": {"a": 7.927, "b": 5.115, "c": 9.802, "beta": 106.65}, "sites": [["Cs", "2a", 0, 0, 0], ["Be", "4c", 0.1967, 0.9548, 0.7168], ["Pu", "2b", 0, 0.3955, 0.5], ["F", "4c", 0.0204, 0.1135, 0.6891], ["F", "4c", 0.1478, 0.6624, 0.6853], ["F", "4c", 0.1827, 0.5011, 0.1392], ["F", "4c", 0.2365, 0.5642, 0.4137]], "relaxed_in": "r²SCAN+U (U = 1 eV on Pu)", "starting_structure": "a calculated one from the Alexandria database"}, "ground_state": {"method": "r²SCAN+U", "program": "dft", "energy_above_hull_meV_per_atom": 55, "magnetic_order": "ferromagnetic", "kind_of_order_is_decided_in_this_method": false}, "notes_on_the_results": {"notes": ["Because of the f moments of Pu, none of the figures below is given as a value.", "They are fitted to E = −Σ J e·e over pairs of unit vectors, so a positive J favours parallel spins. There are 3 couplings, out to 9.8 Å, which take in those of longer bonds. Of the couplings, 1 is too small to tell from none, and taken as none. The fit has no separate term for 2 bonds within that reach, the shortest at 7.93 Å, so their couplings are either missing or taken in by others. The fit misses the energies by 0.00 meV per spin, where those energies span 0.73 meV per spin. The spins are Pu 5.0 μB, by the orders' net moments. Spin–orbit coupling is left out, and the functional describes the f moments of Pu badly, so what follows may be far from the truth.", "The chief couplings in meV, each with the first atom's number of such neighbours: Pu–Pu +0.18 (4 at 4.72 Å), 0.00 (2 at 5.11 Å).", "All of one atom's couplings add up to: Pu +0.74 meV.", "In the model this order is stable against every small turn, so no spiral, canting or other order lies lower.", "In a classical Monte Carlo (UppASD) it orders at 1.2 K, against 2.9 K in mean field. In one direction its order has next to no stiffness, since its layers or chains are hardly coupled or since couplings cancel, and a lone layer or chain of such spins never quite orders. So the Monte Carlo's figure is only an estimate: the temperature at which the order spreads across the finite sample that was simulated, or across one of its layers. Whether and where the real crystal orders would depend on its anisotropy and on quantum fluctuations, which are left out. The Curie–Weiss temperature is +2.9 K for these classical spins.", "Magnons, by UppASD's linear spin-wave theory without anisotropy: their band is 0.58 meV wide, and some spins twist almost freely, at least in one direction, so no stiffness is given for the long waves.", "The remaining notes are on the crystal's structure and ground state.", "The crystal's relaxation moved far from the starting structure.", "The crystal's relaxation began in space group R32 with 12 atoms in the primitive cell, and didn't keep that symmetry.", "The ground state's moments on plutonium are the spins alone, without the orbital moments that spin–orbit coupling brings. The real moments on plutonium, and their order, may be quite different, or they may vanish.", "The magnetic order is undecided, since the lowest states are too close to rank with confidence."]}, "run_times": {"this_property": ["r²SCAN+U single point, 4 runs (24 atoms, spin-polarised): from 44 s (32 k-points) to 2.5 min (30 k-points) on 16 vCPUs (Intel Xeon), summing to 4.8 min.", "r²SCAN+U single point, 4 runs (24 atoms, 24 k-points, spin-polarised): 98 s to 3.3 min each on 4 vCPUs (Intel Xeon), summing to 9.8 min.", "UppASD, classical Heisenberg Monte Carlo temperature scan with the model's ground state and spin waves (1 spin and 3 couplings per cell, supercells of some thousands of spins): 15 s on 16 vCPUs (Intel Xeon).", "Together these used 2.0 vCPU-hours."]}}